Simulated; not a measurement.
{"formula": "BaLaCu2Sb2", "space_group": "P-3m1", "property": "relaxed structure and formation energy", "method": {"name": "r²SCAN+rVV10", "program": "dft"}, "notes": ["A learned potential took the relaxation's first steps, and DFT finished it. No distortion of lower symmetry was looked for, except any that an order of spins or orbitals brings, so the crystal may be unstable against one.", "The values with spin–orbit coupling rest on a further run, with no atom moved. All the others leave it out.", "The hull is built from a list of measured and predicted phases of these elements, in the same method. Most of those were relaxed by a learned potential and then loosely by DFT, which in a few left the potential's cell as it was.", "In our tests the cohesive energies of 22 transition metals missed by 0.4 eV per atom on average, and a compound carries its elements' errors in proportion.", "The states at the Fermi level are averaged over about 0.1 eV.", "Our list of phases has no other structure of this formula, so none was compared."], "values": {"formation_energy_eV_per_atom": -0.874, "energy_above_hull_meV_per_atom": 51, "cohesive_energy_eV_per_atom": 4.26, "band_gap_eV": 0.0, "states_at_fermi_level_per_eV_per_atom": 0.5, "unenhanced_sommerfeld_coefficient_mJ_per_K2_per_mol_of_atoms": 1.17, "density_g_per_cm3": 6.74, "volume_Å3_per_atom": 26.54, "magnetic_order": "none", "formation_energy_with_spin_orbit_eV_per_atom": -0.874, "band_gap_with_spin_orbit_eV": 0.0, "states_at_fermi_level_with_spin_orbit_per_eV_per_atom": 0.5, "dimensions_of_bonding": 3, "is_polar": false, "nearest_neighbours_Å": {"Cu–Sb": 2.59, "La–Cu": 3.23, "Ba–Sb": 3.54}, "neighbours": {"Ba": "6 Sb at 3.54 Å and 6 Cu at 3.71 Å", "La": "6 Cu at 3.23 Å and 6 Sb at 3.38 Å", "Cu": "3 Sb at 2.59 Å, 3 La at 3.23 Å and 3 Ba at 3.71 Å", "Sb": "3 Cu at 2.59 Å, 3 La at 3.38 Å and 3 Ba at 3.54 Å"}, "lowest_mixture_of_other_formulas": [{"formula": "BaCuSb", "space_group": "P6_3/mmc", "share_of_atoms": 0.5, "formation_energy_eV_per_atom": -0.837, "structure_is_from": "the Materials Project"}, {"formula": "LaSb", "space_group": "Fm-3m", "share_of_atoms": 0.333, "formation_energy_eV_per_atom": -1.52, "structure_is_from": "the Materials Project"}, {"formula": "Cu", "share_of_atoms": 0.167}], "energy_above_that_mixture_meV_per_atom": 51}, "structure": {"cell": {"a": 4.461, "c": 9.239}, "sites": [["Ba", "1a", 0, 0, 0], ["La", "1b", 0, 0, 0.5], ["Cu", "2d", "1/3", "2/3", 0.289], ["Sb", "2d", "1/3", "2/3", 0.7368]], "relaxed_in": "r²SCAN+rVV10", "before_relaxation": {"source": "a calculated one from the Alexandria database", "space_group": "P-3m1", "cell": {"a": 4.522, "c": 9.241}, "sites": [["Ba", "1a", 0, 0, 0], ["La", "1b", 0, 0, 0.5], ["Cu", "2d", "1/3", "2/3", 0.2916], ["Sb", "2d", "1/3", "2/3", 0.7346]]}}, "notes_on_the_results": {"notes": ["The formation energy is relative to bcc Ba, double hcp La, fcc Cu and rhombohedral Sb.", "No lower state came from starting with parallel or opposed spins."], "on_the_method": {"known_error": "On compounds with a large volume per atom in our tests, it missed measured formation enthalpies by 0.06 eV per atom and volumes by 1.7% on average. Its competing phases and elements may have used any of our builds. Put on one zero, their energies agreed within 0.13 meV per atom in nine of ten, but about one magnetic run in fifty ended in another state."}}, "run_times": {"relaxation_and_ground_state": ["The learned potential PET-MAD, first guess at the structure, which DFT may not use (6 atoms): 13 s on 4 vCPUs (AMD EPYC).", "r²SCAN+rVV10 single point, 7 runs (6 atoms): from 7 s (75 k-points, spin-polarised) to 13 s (243 k-points, spin-polarised, light settings) on 4 vCPUs (AMD EPYC), summing to 72 s.", "r²SCAN+rVV10 single point, 3 runs (12 atoms, 128 k-points, spin-polarised, light settings): 10 to 15 s each on 16 vCPUs (AMD EPYC), summing to 37 s.", "r²SCAN+rVV10 relaxation (6 atoms, 243 k-points, 6 steps): 14 s on 16 vCPUs (AMD EPYC).", "r²SCAN+rVV10 single point with band energies (6 atoms, 375 k-points, bands at 191 k-points): 11 s on 16 vCPUs (AMD EPYC).", "r²SCAN+rVV10 single point with density of states (6 atoms, 196 k-points, 1,568-point k-mesh for the density of states): 7 s on 16 vCPUs (AMD EPYC).", "r²SCAN+rVV10+SOC single point with density of states (6 atoms, 196 k-points, 1,568-point k-mesh for the density of states): 16 s on 16 vCPUs (AMD EPYC).", "Together these used 28 vCPU-minutes."]}}